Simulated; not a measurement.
{"formula": "TaPtGa", "space_group": "F-43m", "property": "lattice thermal conductivity", "of": {"temperature_K": 300}, "method": {"name": "the phonons' Boltzmann equation with three-phonon, four-phonon and isotope scattering, and wave-like tunnelling between branches, on forces from r²SCAN", "program": "The DFT code, phono3py 4.13 and FourPhonon 1.3, with our own scripts for the force constants", "known_error": "In our test of r²SCAN near 300 K on 44 crystals that are bonded in three dimensions, it lay typically 13% above single crystals' measured values and 50% above polycrystals', and one in ten was off by a factor of 2."}, "notes": ["The conductivity is a mean over directions, for the perfect lattice as it is at 0 K, whether or not that survives to this temperature.", "The force constants were fitted to the forces in 78 randomly displaced supercells, with Born charges found by perturbation theory with r²SCAN.", "The strongest bonds set the cubic forces' share, which says little of a loosely held atom.", "The carriers' medians are weighted by the heat that each mode carries, and that of the free path needn't be the product of the other two. These medians follow whichever modes still carry the heat, so more scattering can raise them.", "Branches are counted from the lowest at each wavevector.", "The phonons' mesh has 4,913 wavevectors, and a listed mode's share of the heat is that of all its equivalent wavevectors together. The modes nearest Γ also stand for the longer waves that the mesh misses, so their shares, and those of the lowest frequencies, depend on the mesh.", "Tunnelling between branches is in the conductivity, and is left out of the shares of the heat and of the medians.", "The grains' walls are taken to scatter every phonon.", "The crystal is taken as perfectly ordered, and any mixing of its elements on one kind of site, as in a solid solution, would usually lower the conductivity, and greatly if their masses differ widely.", "Wavevectors q are in the reciprocal axes of the conventional cell.", "The values leave out spin–orbit coupling.", "The remaining notes are on the crystal's structure and ground state.", "In an intermetallic compound, boride, carbide or silicide of a transition metal, the gap in r²SCAN can be too wide as well as too narrow.", "With spin–orbit coupling a gap in r²SCAN is usually too narrow, so it needn't be nearer the real one than the gap without."], "structure": {"cell": {"a": 6.018}, "sites": [["Ta", "4a", 0, 0, 0], ["Pt", "4c", 0.25, 0.25, 0.25], ["Ga", "4b", 0.5, 0.5, 0.5]], "relaxed_in": "r²SCAN", "starting_structure": "a calculated one from the Open Quantum Materials Database"}, "values": {"conductivity_W_per_m_K": 29, "isotopically_pure_conductivity_W_per_m_K": 30, "conductivity_in_100_nm_grains_W_per_m_K": 15, "frequency_below_which_heat_is_carried_in_100_nm_grains_cm-1": {"50%": 91, "90%": 154}, "percent_of_heat_by_the_lowest_three_branches_in_100_nm_grains": 84, "lattice_thermal_diffusivity_mm2_per_s": 14, "isochoric_heat_capacity_MJ_per_m3_K": 2.17, "heat_carriers": {"median_free_path_nm": 74, "median_speed_km_per_s": 2.2, "median_lifetime_ps": 29, "percent_of_heat_capacity_that_carries_half_the_heat": 3.1}, "frequency_below_which_heat_is_carried_cm-1": {"50%": 74, "90%": 142}, "percent_of_heat_by_frequency_cm-1": {"0 to 20": 9, "20 to 40": 16, "40 to 60": 14, "60 to 80": 15, "80 to 100": 19, "100 to 120": 11, "120 to 140": 6, "140 to 160": 6, "over 160": 4}, "percent_of_heat_by_branch": {"1": 31, "2": 26, "3": 34, "4": 3, "5": 3, "6": 3, "7 to 9": 1}, "modes_that_carry_the_most_heat": [{"branch": 3, "at": "q = (1/17, 1/17, 1/17)", "equivalent_wavevectors": 8, "frequency_cm-1": 28, "speed_km_per_s": 4.9, "lifetime_ps": 200, "percent_of_heat": 3.6}, {"branch": 1, "at": "q = (2/17, 2/17, 0)", "equivalent_wavevectors": 12, "frequency_cm-1": 18, "speed_km_per_s": 1.9, "lifetime_ps": 740, "percent_of_heat": 2.5}, {"branch": 3, "at": "q = (3/17, 1/17, 1/17)", "equivalent_wavevectors": 24, "frequency_cm-1": 50, "speed_km_per_s": 4.5, "lifetime_ps": 70, "percent_of_heat": 2.3}, {"branch": 3, "at": "q = (2/17, 0, 0)", "equivalent_wavevectors": 6, "frequency_cm-1": 28, "speed_km_per_s": 4.3, "lifetime_ps": 230, "percent_of_heat": 2.3}, {"branch": 1, "at": "q = (1/17, 1/17, 1/17)", "equivalent_wavevectors": 8, "frequency_cm-1": 13, "speed_km_per_s": 2.2, "lifetime_ps": 590, "percent_of_heat": 2.3}, {"branch": 2, "at": "q = (1/17, 1/17, 1/17)", "equivalent_wavevectors": 8, "frequency_cm-1": 13, "speed_km_per_s": 2.2, "lifetime_ps": 590, "percent_of_heat": 2.3}, {"branch": 1, "at": "q = (3/17, 1/17, 1/17)", "equivalent_wavevectors": 24, "frequency_cm-1": 25, "speed_km_per_s": 2.5, "lifetime_ps": 160, "percent_of_heat": 1.7}, {"branch": 3, "at": "q = (2/17, 2/17, 0)", "equivalent_wavevectors": 12, "frequency_cm-1": 44, "speed_km_per_s": 4.6, "lifetime_ps": 90, "percent_of_heat": 1.7}], "heat_capacity_weighted_anharmonic_linewidth_percent_of_frequency": 0.26, "cubic_forces_at_classical_thermal_displacements_percent_of_harmonic": 13, "four_phonon_percent_of_heat_carrying_phonons_scattering": 5, "tunnelling_percent_of_conductivity": 1}, "ground_state": {"method": "r²SCAN", "program": "dft", "energy_above_hull_meV_per_atom": 0, "magnetic_order": "none"}, "notes_on_the_results": {"notes": ["The conductivity would be 6% higher without four-phonon scattering, and 2% lower in the relaxation-time approximation.", "Our own correction for the longest sound waves, which phono3py's mesh samples poorly, gives 7% of the conductivity.", "By the fitted force constants, the lowest optical mode at Γ is 172 cm⁻¹, with 53% of its kinetic energy on Ta, 35% on Ga and 12% on Pt; and the lowest mode of the waves that double the cell, at L, is 83 cm⁻¹, moving the atoms mostly across the wavevector, with 55% of its kinetic energy on Pt and 36% on Ta. A mode can be low because its atoms are heavy, so these shares needn't show which atom is held most loosely.", "A separate calculation of its harmonic spectrum, by frozen waves, found no imaginary mode at its own wavevectors."]}, "run_times": {"this_property": ["Drawing of randomly displaced supercells: 1 s on 4 vCPUs (AMD EPYC).", "r²SCAN single point, 76 runs: from 11 s (18 atoms, 18 k-points) to 39 s (30 atoms, 16 k-points) on 4 vCPUs (AMD EPYC), summing to 28 min.", "r²SCAN single point, 6 runs (30 atoms): from 9 s (18 k-points) to 24 s (48 k-points) on 16 vCPUs (AMD EPYC), summing to 1.7 min.", "r²SCAN DFPT permittivity and Born charges with their ground state (3 atoms, 432 k-points, 1,024-point k-mesh for the density and further k-points of its own for the field's response): 20 s on 4 vCPUs (AMD EPYC).", "phono3py and FourPhonon, phonon Boltzmann transport with three-phonon scattering and randomly sampled four-phonon processes, after a fit of force constants to given forces (3 atoms, 4,913 three-phonon q-points): 2.3 min on 16 vCPUs (AMD EPYC).", "Together these used 3.0 vCPU-hours."]}}